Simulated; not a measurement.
{"formula": "C16H24N2NiO14S2", "space_group": "P-1", "property": "refractive index and optical absorption", "method": {"name": "r²SCAN+rVV10 by independent particles, moved to HSE06's gap, without excitons, local fields, phonons or spin–orbit coupling", "program": "dft", "known_error": "We have no test on magnets, and in our tests on 54 other crystals with direct gaps over 1.2 eV, it missed the refractive index measured below the gap by 3% on average."}, "notes": ["In a magnet one shift for all transitions is crude, and those within an ion's own shell, which colour many such crystals, are missing.", "The onsets share the error of HSE06's gap. In our tests on 44 magnetic insulators of 3d metals, HSE06 missed the measured gap, mostly an edge of absorption, by 0.7 eV on average, and was usually too wide.", "Coordinates of k are in the reciprocal axes of the conventional cell.", "The remaining notes are on the crystal's structure and ground state.", "Without a U, the gap in r²SCAN+rVV10 of a compound with moments on an open d shell can be several times too narrow.", "r²SCAN+rVV10 can choose the wrong magnetic order, or give one to a crystal that really has none."], "caution": "The crystal's structure or ground state is in some doubt; see the notes after the results.", "structure": {"cell": {"a": 7.232, "b": 7.339, "c": 11.374, "alpha": 98.51, "beta": 98.05, "gamma": 110.3}, "sites": [["N", "2i", 0.1691, 0.7271, 0.3406], ["H", "2i", 0.03, 0.3344, 0.2988], ["H", "2i", 0.0533, 0.2568, 0.8659], ["H", "2i", 0.0951, 0.1331, 0.4437], ["H", "2i", 0.1876, 0.7649, 0.9397], ["H", "2i", 0.1968, 0.3811, 0.9857], ["H", "2i", 0.2623, 0.9471, 0.8794], ["H", "2i", 0.2011, 0.0573, 0.2231], ["H", "2i", 0.337, 0.0273, 0.1354], ["H", "2i", 0.3943, 0.8685, 0.5644], ["H", "2i", 0.3702, 0.5018, 0.2172], ["H", "2i", 0.4315, 0.4799, 0.8612], ["H", "2i", 0.4615, 0.6699, 0.7085], ["Ni", "1a", 0, 0, 0], ["C", "2i", 0.1243, 0.4049, 0.3884], ["C", "2i", 0.1608, 0.2938, 0.4696], ["C", "2i", 0.2104, 0.6121, 0.4242], ["C", "2i", 0.2845, 0.3865, 0.5855], ["C", "2i", 0.331, 0.7079, 0.539], ["C", "2i", 0.368, 0.5952, 0.6195], ["C", "2i", 0.4242, 0.7266, 0.112], ["C", "2i", 0.5008, 0.3939, 0.809], ["O", "2i", 0.0695, 0.6377, 0.2373], ["O", "2i", 0.139, 0.2437, 0.9358], ["O", "2i", 0.1403, 0.8545, 0.8977], ["O", "2i", 0.2323, 0.9103, 0.3728], ["O", "2i", 0.2391, 0.0922, 0.1486], ["O", "2i", 0.2894, 0.6283, 0.0194], ["O", "2i", 0.5031, 0.0868, 0.8556], ["S", "2i", 0.3231, 0.2269, 0.6759]], "relaxed_in": "r²SCAN+rVV10", "starting_structure": "a measured one from the Crystallography Open Database"}, "values": {"refractive_index_at_long_wavelengths": 1.89, "electronic_permittivity": 3.56, "refractive_index_at_589_nm": 2.15, "refractive_index_at_589_nm_by_polarisation": {"at 23° from a": 1.56, "at 53° from b": 1.88, "at 41° from b": 2.81}, "birefringence_at_long_wavelengths": 0.703, "birefringence_at_589_nm": 1.25, "abbe_number": null, "onset_of_direct_absorption_at_1_per_μm_eV": 2.43, "onset_above_band_gap_eV": 0.28, "onset_of_direct_absorption_at_10_per_μm_eV": 2.58, "direct_absorption_at_589_nm_per_μm": 0, "efficiency_of_an_ideal_solar_cell_0.5_μm_thick_by_direct_absorption_percent": 13.4}, "ground_state": {"method": "r²SCAN+rVV10", "program": "dft", "energy_above_hull_meV_per_atom": 260, "magnetic_order": "ferromagnetic", "kind_of_order_is_decided_in_this_method": false}, "notes_on_the_results": {"notes": ["Every transition is moved up by 0.67 eV, which makes the least direct gap 2.17 eV, as in HSE06. That is also its band gap, to within 0.02 eV.", "The transition across r²SCAN+rVV10's least direct gap, at the zone-boundary point k = (0.5, −0.5, 0.5), is forbidden or nearly so: its Kane energy 2|p|²/m is under 0.01 eV. The first transition at that point whose mean Kane energy is 1 eV or more lies 0.49 eV higher.", "Some polarisation reaches 1 per μm at 2.29 eV, and at 4.40 eV all of them do, a spread of 2.11 eV. The first polarisation lies at 37° from c and the last at 25° from a, 58° apart. In between, the strongest absorption falls back to 0.18 per μm, at 3.42 eV.", "Up to 9 eV, the mean ε₂, smoothed by 0.1 eV, has 5 peaks, of which the lowest in energy and the most prominent are 6.5 at 2.8 eV, 1.9 at 5.3 eV, 2.4 at 6.3 eV and 2.2 at 7.1 eV.", "The mean index rises by 0.8754 from 656 to 486 nm, for an Abbe number of 1.3, which doesn't count, since the crystal absorbs at or near those wavelengths.", "Sunlight (AM1.5G) offers 11.5 mA/cm² above the band gap of 2.15 eV, of which a film 500 nm thick on a mirror, with no reflection at its front, absorbs 7.9. With only the radiative loss of a perfect absorber with that gap, a film's efficiency would be 13.4%.", "The remaining notes are on the crystal's structure and ground state.", "Its volume ends 5% smaller than in the measured structure from which it began. The calculation leaves out thermal and zero-point expansion.", "The magnetic order is undecided, since the lowest states are too close to rank with confidence. The spins lie 7.2 Å or more apart and hardly couple, so they would be paramagnetic at all but the lowest temperatures."]}, "run_times": {"this_property": ["HSE06 single point with band energies (59 atoms, 18 k-points, bands at 6 k-points, spin-polarised): 63 s on 32 vCPUs (AMD EPYC).", "r²SCAN+rVV10 single point with independent-particle optics (59 atoms, 90 k-points, 249 bands, k·p interpolation between the k-points, spin-polarised): 3.0 min on 16 vCPUs (AMD EPYC).", "r²SCAN+rVV10 single point with independent-particle optics (59 atoms, 90 k-points, 1 k-point for the optics, 75 empty bands, spin-polarised): 2.9 min on 16 vCPUs (AMD EPYC).", "Together these used 2.1 vCPU-hours."]}}